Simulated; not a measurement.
{"formula": "Na3Y2BiSe6", "space_group": "C2/m", "property": "spin–orbit splittings at the band edges", "method": {"name": "r²SCAN with spin–orbit coupling", "program": "dft", "known_error": "In our tests on 11 semiconductors with no atom heavier than tellurium, r²SCAN's split-off energies were typically 5% under the measured ones (in Carrier and Wei, arXiv:cond-mat/0403409), while its gaps are usually too narrow, and its spin splittings have had only one test against measurement (Sakano et al., arXiv:1205.3005)."}, "notes": ["The bands, and so the gap, were made self-consistent with spin–orbit coupling, with no atom moved.", "The crystal has an inversion, which with time reversal keeps every level twofold, so no band's spins are split.", "Coordinates of k are in the reciprocal axes of the conventional cell.", "The remaining notes are on the crystal's structure and ground state.", "Without spin–orbit coupling, the gap in r²SCAN+rVV10 of a compound of Pb, Bi or Po can be far wider than the real one, as it is in PbTe and Bi₂Te₃.", "With spin–orbit coupling a gap in r²SCAN+rVV10 is usually too narrow, so it needn't be nearer the real one than the gap without."], "structure": {"cell": {"a": 7.176, "b": 12.43, "c": 7.288, "beta": 109.17}, "sites": [["Na", "2a", 0, 0, 0], ["Na", "4g", 0, 0.3374, 0], ["Y", "4h", 0, 0.1672, 0.5], ["Bi", "2d", 0, 0.5, 0.5], ["Se", "4i", 0.2385, 0, 0.7351], ["Se", "8j", 0.2486, 0.3302, 0.736]], "relaxed_in": "r²SCAN+rVV10", "starting_structure": "a calculated one from the Alexandria database"}, "values": {"r²SCAN_gap_without_the_coupling_eV": 2.78, "r²SCAN_gap_with_the_coupling_eV": 2.3, "valence_top_at": "near k = (0.18, 0.04, −0.08)", "conduction_bottom_at": "zone-boundary point k = (0, 1, 0)", "valence_spin_splitting_meV": 0, "valence_spin_splitting_coefficient_α_eV_Å": 0, "conduction_spin_splitting_meV": 0, "conduction_spin_splitting_coefficient_α_eV_Å": 0}, "ground_state": {"method": "r²SCAN+rVV10", "program": "dft", "energy_above_hull_meV_per_atom": 2, "magnetic_order": "none"}, "notes_on_the_results": {"notes": ["Without the coupling, the conduction edge at the zone-boundary point k = (0, 1, 0) has three levels within 510 meV. With it, the second pair of levels there lies 432 meV higher than the first, and the third 1.14 eV higher. The closest fit to one threefold level has a split-off energy of 856 meV, with the reverse of the coupling's sign in p orbitals. That doesn't count as a value, since levels so far apart may be unrelated, and fit by chance.", "Without the coupling, the valence edge isn't a threefold level that lies clear of the other bands, so it gets no split-off energy."]}, "run_times": {"this_property": ["r²SCAN single point, 2 runs (12 atoms): 19 s (36 k-points) and 26 s (135 k-points) on 4 vCPUs (Intel Xeon).", "r²SCAN single point with band energies (12 atoms, 36 k-points, bands at 80 k-points): 16 s on 16 vCPUs (Intel Xeon).", "r²SCAN single point with band energies (12 atoms, 36 k-points, bands at 36 k-points): 37 s on 4 vCPUs (Intel Xeon).", "r²SCAN+SOC single point with band energies (12 atoms, 36 k-points, with a search for the band edges over many further k-points): 24 s on 16 vCPUs (Intel Xeon).", "Together these used 16 vCPU-minutes."]}}